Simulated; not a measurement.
{"formula": "NaP", "space_group": "P2_12_12_1", "property": "point defect", "of": {"defect": "P vacancy", "site": ["P", "4a", 0.1543, 0.1798, 0.1166]}, "method": {"name": "r²SCAN supercell at one k-point, searched from several starting structures in PBEsol, corrected for its size, and set against HSE06's band edges", "program": "VASP 6.6.1, with our DFT code for the band edges and the permittivity, and pydefect 0.10.1 for the correction"}, "notes": ["The remaining notes are on the crystal's structure and ground state.", "The gap in r²SCAN is typically 20 to 30% too narrow, by our tests."], "caution": "Some of these results are doubtful; see the notes after them.", "structure": {"cell": {"a": 5.605, "b": 6.02, "c": 10.084}, "sites": [["Na", "4a", 0.1149, 0.1125, 0.4185], ["Na", "4a", 0.1557, 0.3349, 0.7843], ["P", "4a", 0.1121, 0.5566, 0.5338], ["P", "4a", 0.1543, 0.1798, 0.1166]], "relaxed_in": "r²SCAN", "starting_structure": "a measured one from the Crystallography Open Database"}, "values": {"host_band_gap_eV": 1.55, "stable_charges": null, "transition_levels": [{"charges": "+1/0", "above_valence_band_eV": null, "below_conduction_band_eV": null}], "formation_energy_with_fermi_level_at_valence_band_top_eV": {"+1": 0.3, "0": null}, "formation_energy_with_fermi_level_in_mid_gap_eV": 1.07, "growth_for_these_energies": {"favours_the_defect": "most", "chemical_potentials_from_elements_at_0_K_eV": {"P": -0.49}, "in_equilibrium_with": ["solid Na₅P₄ (structure by analogy)"]}, "opposite_growth": {"chemical_potentials_from_elements_at_0_K_eV": {"P": -0.25}, "in_equilibrium_with": ["solid Na₃P₇ (structure by analogy)"], "adds_to_formation_energy_eV": 0.24}}, "ground_state": {"method": "r²SCAN", "program": "our DFT code", "energy_above_hull_meV_per_atom": 0, "magnetic_order": "none"}, "notes_on_the_results": {"notes": ["Charges from +3 to −1 were calculated, in a supercell of 64 atoms whose images lie 11.7 Å apart. There, at one mean-value k-point, away from Γ, VASP relaxed 15 defect structures with PBEsol, and then, with r²SCAN, the best at each charge that the defect held. A relaxation stops, often at its first step in the second functional, once it is predicted to gain under 4 meV more in the first or 8 meV in the second, and that gain is counted. One that runs out of steps may have up to 50 meV left. The size correction (after Kumagai and Oba) uses a static permittivity of 10.4 to 14.3 by axis. Of two sites it is on the one that is lowest at a charge of +1, by 0.05 eV in PBEsol. Its other charges were started only there, and on another site its levels may differ.", "Aligned by the mean electrostatic potential, HSE06's valence-band top lies 0.28 eV below r²SCAN's, and its conduction-band bottom 0.07 eV above r²SCAN's, whose gap is 1.20 eV with the supercell's settings. Unless it is said below, a deep level stays put while those edges move, so its depth changes by that edge's shift.", "The level (+1/0) isn't settled: at a charge of 0, the search for a trapped electron found only one that has at most a quarter of its orbital on any one atom, and whose depth this method can't give. Such a carrier can still be a small polaron that one atom shares with its neighbours. By r²SCAN or r²SCAN+rVV10, with the self-interaction taken out, most that we examined had over two thirds of their orbital on seven atoms. Whatever that state's energy, the charges +1 and −1 cross 0.82 eV above the valence-band top and 0.73 eV below the conduction-band bottom, so the donor level is at least that deep.", "At a charge of +1, its 2 nearest P (at first 2.22 to 2.25 Å away) move about 0.75 Å inwards, and two P have formed a bond of 2.28 Å. At a charge of −1, its 2 nearest P (at first 2.22 to 2.25 Å away) move about 0.15 Å outwards.", "These further numbers aren't settled. A state at a charge of 0 isn't counted, since a carrier might trap itself more deeply. If it is counted, then by r²SCAN's own states, at +1, 0 and −1, the metastable (+1/0) lies 0.71 eV below the conduction-band bottom. At a charge of 0 the search for a trapped electron found one that is bound by 0.90 eV, but only 25% of it lies on its leading atom.", "Whether a charge more negative than 0 is stable isn't known, since that turns on an energy that this method can't give.", "These numbers aren't settled, and are only for information. The charges that came out stable are +1 and −1. With the Fermi level at the valence-band top, the formation energy came out at 1.81 eV or less at a charge of 0 and 1.94 eV at −1. A bound isn't a run's energy, but that of the next charge with a weakly bound carrier added. Counted from the valence-band top, the runs put the level (+1/−1) at 0.82 eV.", "Another form of this crystal is 4 meV per atom lower, so this one may be unstable to a distortion that this supercell can't hold."], "on_the_method": {"known_error": "This sort of defect wasn't checked systematically, but donors' levels deeper than 0.1 eV were 0.4 eV from measured ones on average, and anion vacancies' 0.6 eV; formation energies were 0.5 eV off for Schottky and Frenkel pairs, nearly all in halides, and a like calculation of neutral oxygen vacancies was 0.8 eV off."}}, "run_times": {"this_property": ["Our DFT code, r²SCAN single point (16 atoms, 36 k-points): 12 s on 4 vCPUs (AMD EPYC).", "Our DFT code, HSE06 single point (16 atoms, 75 k-points): 2.2 min on 16 vCPUs (AMD EPYC).", "Our DFT code, r²SCAN single point with band energies (16 atoms, 75 k-points, bands at 4 k-points): 16 s on 4 vCPUs (AMD EPYC).", "Our DFT code, r²SCAN DFPT Γ-point phonons, permittivity and Born charges with their ground state (16 atoms, 64 k-points, further k-points of its own for the field's response): 80 s on 16 vCPUs (AMD EPYC).", "pydefect, finite-size charge corrections, 19 runs: 2 to 4 s each on 4 vCPUs, summing to 46 s.", "Its runs, timed or not, include those on the perfect crystal, and any on an element, but not those behind its hull of competing phases."]}}